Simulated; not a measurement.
{"fragment": "CH3I", "formula": "CH3I", "face": "Al₃Sc(111)", "about": "Part of a network of reactions for the thermal atomic layer deposition of Al3Sc on itself. The slab was cut from the crystal at rev-vdW-DF2's lattice (a = 4.094 Å), and is 7.3 Å thick, with its lowest 50% of atoms held and Al and Sc outermost. In rev-vdW-DF2 it had the lowest surface energy of 9 endings of 5 low-index faces that aren't polar, each in its smallest cell, at chemical potentials midway between those of the film's equilibria with its two neighbouring solids. In rev-vdW-DF2's tests of this slab with Cl, CO and an adatom, a finer k-mesh than the energies' moved an energy of adsorption by up to 0.03 eV (2.3%), a wider cell (where the site was the same) by 0.04 eV (2.8%), and more held layers by 0.11 eV (7.6%), where the percentages are of those energies' mean size.", "method": "Plane-wave PAW DFT. rev-vdW-DF2 made the structures and vibrations, from starts that learned potentials proposed, and r²SCAN+rVV10, optB88-vdW and RPBE are single points on those structures. optB88-vdW is close kin to rev-vdW-DF2, so their agreement shows little, and RPBE has no dispersion, so it binds large fragments too weakly. A star marks what is adsorbed. Each fragment is alone in its cell on a clean face, where a film that grows is crowded and rough. Energies are electronic, with no zero-point energy unless they say so. The slab is Al48Sc16, with its lowest 32 atoms held, in a cell of 1.16 nm² by 25 Å, with a dipole correction. Its k-mesh is 2×2 shifted for structures and 3×3 shifted for energies, which are extrapolated from a Gaussian smearing of 0.2 eV. Each energy had a search for lower electronic states. rev-vdW-DF2's also tested for a magnet, and the other methods have spin only where it found one. Free molecules and solids were relaxed in rev-vdW-DF2 too, in cells and meshes of their own, and each method has one cutoff for them and the slab. Atoms count as bonded within 1.22 times the sum of their covalent radii plus 0.1 Å, and hollows of different stacking aren't told apart. Wavenumbers are with the slab held still, so by the reduced mass the stretch of a bond to one of its atoms is too low, by up to about half where that atom is much the lighter.", "search": "The learned potential PET-MAD relaxed 40 starts, which were made by docking it at random sites. It then tried 16 changes to the lowest. Another learned potential relaxed 96 more starts. DFT relaxed 5 of the proposed structures.", "known_errors": ["Against 9 binding energies of H, O and small molecules on Ru, Rh and Ir, derived from measurements, the mean absolute error was 0.33 eV (29% of the mean size) in rev-vdW-DF2, 0.49 (43%) in r²SCAN+rVV10, 0.33 (29%) in optB88-vdW and 0.29 (25%) in RPBE. In rev-vdW-DF2, all of them were too strong. RPBE's error is mostly that of NH₃ and two alkanes, which it binds too weakly or not at all. In rev-vdW-DF2, 7 differences between them of over 0.2 eV (0.61 on average) were 25% off, and 100% had the right sign. So rev-vdW-DF2 missed our pass mark (0.2 eV and 25%, with differences under 50% off and 85% right in sign). Trends between faces are barely tested. No measured case had a halogen, a precursor or a large ligand, or was on Mo or a compound.", "A random 75 early fragments were searched again, about three times as hard and from another seed. In rev-vdW-DF2 that found a state over 0.1 eV lower (3% of a mean formation energy) in 6 of them, by at most 0.8 eV. The larger ones among them had had about 50 to 65 starts on PET-MAD, where later ones have 112."], "adsorption_energy_eV": {"reaction": "CH3I(g) → CH3I*", "rev-vdW-DF2": -0.78, "r²SCAN+rVV10": -0.78, "optB88-vdW": -0.81, "RPBE": -0.23, "range": "0.58 eV, 89% of their mean size (0.03 eV without RPBE)", "signs": "agree"}, "formation_energy_eV": {"reaction": "CH4(g) + HI(g) → CH3I* + H2(g)", "rev-vdW-DF2": -0.12, "r²SCAN+rVV10": -0.05, "optB88-vdW": -0.18, "RPBE": 0.51, "range": "0.69 eV, 321% of their mean size (0.13 eV without RPBE)", "signs": "differ, but only by RPBE's"}, "desorption": {"about": "Whole, by detailed balance with an ideal gas, assuming that every collision sticks with no barrier, on 15 sites a nm². It may react sooner. The adsorbate's atoms vibrate harmonically on a rigid slab, with imaginary modes and those under 50 cm⁻¹ raised to that, which understates the entropy of what is loosely bound.", "°C": [200, 300, 400], "rev-vdW-DF2_zero_point_change_on_adsorbing_eV": 0.01, "free_energy_of_adsorption_at_10_Pa_eV": {"rev-vdW-DF2": [0.33, 0.54, 0.76], "r²SCAN+rVV10": [0.32, 0.54, 0.75], "optB88-vdW": [0.29, 0.51, 0.72], "RPBE": [0.88, 1.1, 1.31]}, "log10_rate_constant_per_s": {"rev-vdW-DF2": [7.3, 8.6, 9.4], "r²SCAN+rVV10": [7.3, 8.5, 9.4], "optB88-vdW": [7.0, 8.3, 9.2], "RPBE": [13.2, 13.4, 13.6], "range": [6.2, 5.1, 4.4], "range_without_RPBE": [0.3, 0.3, 0.2]}}, "in_rev-vdW-DF2": {"bonded": "I to 1 Sc", "bonds_to_the_slab_Å": {"I5–Sc(s)": [2.95]}, "own_bonds_Å": {"C1–H2": 1.09, "C1–H3": 1.09, "C1–H4": 1.09, "C1–I5": 2.19}, "bader_charge_e": -0.1, "bader_charges_e": {"C1": -0.17, "H2": 0.05, "H3": 0.04, "H4": 0.05, "I5": -0.07}, "work_function_eV": {"clean": 4.43, "with_it": 3.97}, "d_band_centre_of_the_bonded_atoms_when_clean_eV": 1.95, "largest_move_of_a_slab_atom_Å": 0.08, "wavenumbers_cm-1": "18 36 49 76 89 109 443 832 835 1192 1399 1403 2979 3096 3103", "structure_Å": "C1 0.00 0.00 3.75; H2 -1.01 0.07 3.34; H3 0.03 0.16 4.83; H4 0.50 -0.93 3.44; I5 1.14 1.63 2.81; Sc(s) 0.99 1.31 -0.12"}, "run_times": ["a search for a fragment's poses with the learned potential PET-MAD (69 atoms): 182 s on 16 vCPUs (AMD EPYC).", "relaxations with a learned potential, and not DFT (69 atoms): 13 s on one shared H100.", "rev-vdW-DF2 relaxation of a slab, 6 runs (64 to 69 atoms): 17 to 226 s each on 16 vCPUs (AMD EPYC).", "rev-vdW-DF2 single point on a slab, with a search for lower electronic states, 3 runs (64 to 69 atoms): 14 to 259 s each on 16 vCPUs (AMD EPYC).", "r²SCAN+rVV10 single point on a slab, with a search for lower electronic states, 2 runs (64 to 69 atoms): 59 to 116 s each on 16 vCPUs (AMD EPYC).", "optB88-vdW single point on a slab, with a search for lower electronic states, 2 runs (64 to 69 atoms): 23 to 36 s each on 16 vCPUs (AMD EPYC).", "RPBE single point on a slab, with a search for lower electronic states, 2 runs (64 to 69 atoms): 12 to 37 s each on 16 vCPUs (AMD EPYC).", "rev-vdW-DF2 force constants of an adsorbate by finite differences in the DFT code (69 atoms): 345 s on 16 vCPUs (AMD EPYC)."]}